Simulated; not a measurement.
{"formula": "InSe2", "space_group": "C2/m", "property": "Bader charges", "method": {"name": "r²SCAN+rVV10, with Bader's analysis of the density", "program": "our DFT code", "known_error": "In our tests on over 100 crystals, our DFT code's and VASP's mean charges of an element differed by 0.01 e in the median, and by about 0.3 e at most, in perchlorates, where our DFT code's match a calculation with all the electrons."}, "notes": ["Sites are numbered by element in the order of the structure's list, and are given only where an element's atoms differ by 0.05 e or more.", "A Bader charge is not an oxidation state: in a salt it's usually smaller, and in an alloy it also counts how the atoms share the space.", "Our own script averages the atoms' charges, and gives any maximum of the density on a bond between two like atoms of a non-metal or metalloid to those atoms."], "caution": "The crystal's structure or ground state is in some doubt; see the notes after the results.", "structure": {"cell": {"a": 7.285, "b": 3.909, "c": 11.072, "beta": 96.51}, "sites": [["In", "4i", 0.0213, 0, 0.2512], ["Se", "4i", 0.3174, 0, 0.866], ["Se", "4i", 0.4055, 0, 0.4062]], "relaxed_in": "r²SCAN+rVV10", "starting_structure": "a calculated one from the Alexandria database"}, "values": {"mean_charges_e": {"In": 1.18, "Se": -0.59}, "charges_of_unlike_sites_e": {"Se1": -0.73, "Se2": -0.45}, "mean_basin_volumes_Å3": {"In": 17.7, "Se": 30.3}}, "ground_state": {"method": "r²SCAN+rVV10", "program": "our DFT code", "energy_above_hull_meV_per_atom": 49, "magnetic_order": "none"}, "notes_on_the_results": {"notes": ["The remaining notes are on the crystal's structure and ground state.", "In r²SCAN+rVV10, a gap as narrow as this crystal's is often half the real one, or less."]}, "run_times": {"this_property": ["Our DFT code, r²SCAN+rVV10 single point with Bader charges (6 atoms, 288 k-points): 20 s on 4 vCPUs (AMD EPYC)."]}}